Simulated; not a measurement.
{"formula": "CsTl(SO4)2", "space_group": "P-3", "property": "effective masses", "method": {"name": "r²SCAN without spin–orbit coupling or phonons, as the bare bands' conductivity masses, averaged over each edge's carriers at 300 K", "program": "The DFT code and BoltzTraP2 26.3.1", "known_error": "We have no test on bands as narrow as its holes', whose masses depend strongly on the functional, and whose real carriers often hop as small polarons, while in our tests the electrons' masses of 12 semiconductors were 8% off HSE06's."}, "notes": ["A carrier's mass is the harmonic mean over directions.", "The distance to the next band is the least at one k-point, among the states within 0.1 eV of the edge.", "A density-of-states mass gives the effective density of states at 300 K, and can lie under the conductivity mass where a band isn't parabolic.", "The remaining notes are on the crystal's structure and ground state.", "The gap in r²SCAN is typically 20 to 30% too narrow, by our tests."], "values": {"electron_mass_mₑ": 1.9, "electron_masses_by_direction_mₑ": {"in the ab plane": 1.6, "along c": 3.5}, "electron_density_of_states_mass_mₑ": 1.7, "effective_density_of_conduction_states_at_300_K_per_cm3": 5.5e+19, "conduction_bottom_at": "Γ", "distance_to_the_next_conduction_band_eV": 3.86, "hole_mass_mₑ": 5.6, "hole_masses_by_direction_mₑ": {"in the ab plane": 6.4, "along c": 4.5}, "hole_density_of_states_mass_mₑ": 8.9, "effective_density_of_valence_states_at_300_K_per_cm3": 6.6e+20, "valence_top_at": "A", "distance_to_the_next_valence_band_eV": 0.0}, "structure": {"cell": {"a": 5.01, "c": 9.06}, "sites": [["Cs", "1a", 0, 0, 0], ["Tl", "1b", 0, 0, 0.5], ["S", "2d", "1/3", "2/3", 0.2943], ["O", "2d", "1/3", "2/3", 0.1339], ["O", "6g", 0.0583, 0.3806, 0.3497]], "relaxed_in": "r²SCAN", "starting_structure": "a calculated one, made by putting other elements into a structure from the Materials Project or the Crystallography Open Database and relaxing it with the learned potential PET-OMat"}, "ground_state": {"method": "r²SCAN", "program": "dft", "energy_above_hull_meV_per_atom": 0, "magnetic_order": "none"}, "notes_on_the_results": {"notes": ["Two bands meet at the valence top, to within 5 meV."]}, "run_times": {"this_property": ["r²SCAN single point with band energies, 2 runs (12 atoms, 75 k-points): 12 s (bands at 59 k-points) and 16 s (bands at 56 k-points) on 4 vCPUs (Intel Xeon).", "r²SCAN single point with band energies, 3 runs (12 atoms, 75 k-points): from 5 s (bands at 177 k-points) to 7 s (bands at 320 k-points) on 16 vCPUs (AMD EPYC), summing to 18 s.", "BoltzTraP2, band interpolation and Boltzmann transport (12 atoms, 7 bands, 256 irreducible k-points): 9 s on 4 vCPUs (Intel Xeon).", "Together these used 7.3 vCPU-minutes."]}}